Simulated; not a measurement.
{"formula": "AgAlS2", "space_group": "I-42d", "property": "point defect", "of": {"defect": "interstitial Ag"}, "method": {"name": "r²SCAN supercell at one k-point, searched from several starting structures in PBEsol, corrected for its size, and set against HSE06's band edges", "program": "VASP 6.6.1, with our DFT code for the band edges and the permittivity, and pydefect 0.10.1 for the correction", "known_error": "This sort of defect wasn't checked systematically, but donors' levels deeper than 0.1 eV were 0.4 eV from measured ones on average, and anion vacancies' 0.6 eV; formation energies were 0.5 eV off for Schottky and Frenkel pairs, nearly all in halides, and a like calculation of neutral oxygen vacancies was 0.8 eV off."}, "notes": ["Charges from +3 to −1 were calculated, in a supercell of 48 atoms whose images lie 10.4 Å apart. There, at one mean-value k-point, away from Γ, VASP relaxed nine defect structures with PBEsol, and then, with r²SCAN, the best at each charge that the defect held. A relaxation stops, often at its first step in the second functional, once it is predicted to gain under 4 meV more in the first or 8 meV in the second, and that gain is counted. One that runs out of steps may have up to 50 meV left. The size correction (after Kumagai and Oba) uses a static permittivity of 7.5 to 7.7 by axis.", "Where Ag has a partly filled d or f shell, its levels are less sure, since r²SCAN misplaces such a shell.", "Only its likeliest places were calculated, so a lower one may have been missed. Only the nearest neighbours are listed, so longer bonds may be left out. HSE06 often makes so wide a gap too narrow, by a few tenths of an eV or, in the widest, by over 2 eV, so levels may lie further from one edge or both than is given, and one just inside the true gap may be missed. The edges' error also passes into the formation energies of charged states, and of those with a shallow or localised carrier.", "The remaining notes are on the crystal's structure and ground state.", "r²SCAN puts Cu's and Ag's filled d levels too high, so such a compound's gap is typically 0.6 to 1.1 eV too narrow, and can close."], "caution": "Some of these results are doubtful; see the notes after them.", "values": {"host_band_gap_eV": 3.15, "stable_charges": null, "transition_levels": [{"charges": "+1/0", "above_valence_band_eV": null, "below_conduction_band_eV": null}, {"charges": "0/-1", "above_valence_band_eV": null, "below_conduction_band_eV": null}], "formation_energy_with_fermi_level_at_valence_band_top_eV": {"+1": -0.1, "0": null, "-1": 5.79}, "formation_energy_with_fermi_level_in_mid_gap_eV": 1.48, "growth_for_these_energies": {"favours_the_defect": "most", "chemical_potentials_from_elements_at_0_K_eV": {"Ag": 0.0}, "in_equilibrium_with": ["elemental Ag"]}, "opposite_growth": {"chemical_potentials_from_elements_at_0_K_eV": {"Ag": -0.54}, "in_equilibrium_with": ["elemental S", "solid Al₂S₃ from the Materials Project"], "adds_to_formation_energy_eV": 0.54}, "unpaired_electrons": {"+1": 0, "0": 1, "-1": 0}}, "structure": {"cell": {"a": 5.732, "c": 10.34}, "sites": [["Ag", "4a", 0, 0, 0], ["Al", "4b", 0, 0, 0.5], ["S", "8d", 0.2953, 0.25, 0.125]], "relaxed_in": "r²SCAN", "starting_structure": "a measured one from the Crystallography Open Database"}, "ground_state": {"method": "r²SCAN", "program": "our DFT code", "energy_above_hull_meV_per_atom": 0, "magnetic_order": "none"}, "notes_on_the_results": {"notes": ["Aligned by the mean electrostatic potential, HSE06's valence-band top lies 0.56 eV below r²SCAN's, and its conduction-band bottom 0.11 eV above r²SCAN's, whose gap is 2.48 eV with the supercell's settings. Unless it is said below, a deep level stays put while those edges move, so its depth changes by that edge's shift.", "The charges' crossing (+1/−1) lies 2.95 eV above the valence-band top.", "At a charge of +1, it has 3 S at 2.52 to 2.60 Å, 2 Ag at 2.71 Å and 2 Al at 2.96 Å, and 2 Ag atoms have moved 0.9 to 1.0 Å away from it. At a charge of −1, it has 1 S at 2.44 Å, 2 Al at 2.60 Å and 2 Ag at 2.72 Å, and 2 Ag atoms have moved 0.9 to 1.1 Å away from it. At a charge of 0 the defect has the localised electron. 35% of its orbital is on one Ag, with 22% in all on three S nearby. The Ag's 5 bonds to S, of 2.52 to 3.12 Å, lengthen by between 0.02 and 0.18 Å.", "The following capture's numbers are only for information, and aren't settled, since the energy of one of its two charges isn't. At a charge of 0 the defect can capture a hole from the valence-band top, which frees 2.89 eV. The atoms then move, by 4.3 amu^½ Å in mass-weighted distance, and give 0.63 eV to phonons, so the emission peaks at 2.26 eV. Of that relaxation, 0.11 eV is the correction for the cell's size, mostly for the ions' polarisation beyond it. The motion and its forces are only those within the cell. By the forces that set off that motion, the phonons' mean energy is 33 meV, and so the Huang–Rhys factor is 19. That makes the band 0.34 eV wide at half its height in the cold, and 0.45 eV at 300 K. The two states' parabolas cross 2.0 eV up, which is the classical barrier to capture without light. Any error in HSE06's gap passes into these energies.", "At a charge of 0 the electron is loosely trapped. In our tests such ones came out up to 1.1 eV deeper than in HSE06, so that charge's energy and levels aren't settled.", "These numbers aren't settled, and are only for information. The charges that came out stable are +1, 0 and −1. With the Fermi level at the valence-band top, the formation energy came out at 2.79 eV at a charge of 0. A localised carrier's energy is from an orbital of the distorted cell without it, and moves with its band edge from r²SCAN to HSE06. Counted from the valence-band top, the runs put the level (+1/0) at 2.89 eV and the level (0/−1) at 3.00 eV.", "With the Fermi level less than 0.10 eV above the valence-band top its energy is below zero, so it would form until it had pushed the Fermi level back."]}, "run_times": {"this_property": ["Our DFT code, r²SCAN single point (8 atoms, 75 k-points): 3 s on 4 vCPUs (AMD EPYC).", "Our DFT code, HSE06 single point with band energies (8 atoms, 75 k-points, bands at 2 k-points): 19 s on 16 vCPUs (AMD EPYC).", "Our DFT code, r²SCAN single point with band energies (8 atoms, 5×5×5 k-mesh, bands at 4 k-points): 4 s on 4 vCPUs (AMD EPYC).", "Our DFT code, r²SCAN DFPT Γ-point phonons, permittivity and Born charges with their ground state (8 atoms, 5×5×5 k-mesh, 5×5×5 k-mesh for the density and further k-points of its own for the field's response): 40 s on 16 vCPUs (Intel Xeon).", "pydefect, finite-size charge corrections, 17 runs: 2 to 3 s each on 4 vCPUs (AMD EPYC), summing to 37 s.", "Its runs, timed or not, include those on the perfect crystal, and any on an element, but not those behind its hull of competing phases."]}}